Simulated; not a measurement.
{"formula": "Sr3InRhO6", "space_group": "R-3c", "property": "electronic permittivity and Born charges", "method": {"name": "HSE06 perturbation theory, with the ions held, on the structure from r²SCAN", "program": "dft", "known_error": "In our tests of HSE06 on 19 crystals without moments, the electronic permittivity was typically 2% from the measured one, and at worst 35% too low."}, "notes": ["The indices and the reflectance, at normal incidence, hold well below the gap and above the vibrations, and the polarisability is by Clausius and Mossotti's relation. A single permittivity is a mean over directions, and the single index and the reflectance follow from the mean electronic permittivity. The principal indices are listed lowest first, and the birefringence is their spread.", "Tensors have x along a and y in the plane of a and b, and a Born tensor is that of the atom at its site's listed position, with a row for each direction of the field.", "The structure's stability wasn't tested in HSE06.", "The remaining notes are on the crystal's structure and ground state.", "The gap of an oxide of Zn, Cd, In or tetravalent Sn in r²SCAN is often half the real one."], "values": {"electronic_permittivity": 4.19, "refractive_index": 2.05, "principal_refractive_indices": [1.976, 1.976, 2.182], "birefringence": 0.205, "reflectance_below_the_gap": 0.118, "electronic_polarisability_Å3_per_formula_unit": 18.8, "electronic_permittivity_tensor": [[3.91, 0, 0], [0, 3.91, 0], [0, 0, 4.76]], "born_charges_e": [{"site": "Sr", "mean": 2.63, "tensor": [[2.67, 0, 0], [0, 2.93, 0.32], [0, 0.23, 2.31]]}, {"site": "In", "mean": 2.99, "tensor": [[2.17, 0, 0], [0, 2.17, 0], [0, 0, 4.64]]}, {"site": "Rh", "mean": 1.8, "tensor": [[1.36, -0.01, 0], [0.01, 1.36, 0], [0, 0, 2.67]]}, {"site": "O", "mean": -2.11, "tensor": [[-1.71, 0.42, -0.16], [0.34, -2.26, 0.34], [-0.21, 0.38, -2.37]]}]}, "structure": {"cell": {"a": 9.631, "c": 11.425}, "sites": [["Sr", "18e", 0.3694, 0, 0.25], ["In", "6a", 0, 0, 0.25], ["Rh", "6b", 0, 0, 0], ["O", "36f", 0.0206, 0.1748, 0.385]], "relaxed_in": "r²SCAN", "starting_structure": "a calculated one from the Materials Project"}, "ground_state": {"method": "r²SCAN", "program": "dft", "energy_above_hull_meV_per_atom": 0, "magnetic_order": "none"}, "run_times": {"this_property": ["HSE06 single point (22 atoms, 3×3×3 k-mesh): 19 s on 16 vCPUs (AMD EPYC).", "HSE06 DFPT permittivity and Born charges with their ground state (22 atoms, 3×3×3 k-mesh): 3.2 min on 32 vCPUs (AMD EPYC).", "Together these used 1.8 vCPU-hours."]}}